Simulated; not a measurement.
{"formula": "Hf2AuSi2", "space_group": "P4/mbm", "property": "optical response and colour of a metal", "method": {"name": "r²SCAN", "program": "dft", "known_error": "In our tests on 21 metals, its reflectance near 633 nm missed the measured one by 4 percentage points in the median, but by 19 to 28 in copper, TiN and AuAl₂, and in an earlier test by 38 in VN."}, "notes": ["The spectrum is that of independent particles, without local fields or spin–orbit coupling. The free electrons' damping isn't calculated, but taken as 0.1 eV. The transitions between bands are smeared by 0.1 eV, and their lifetimes, which would smooth peaks and dips, are left out.", "A reflectance is a flat surface's at normal incidence, and the colour is that of its mirror reflection in daylight. They and ε are means over polarisations. The film is free-standing and has that mean ε, and the sunlight is AM1.5G. The sphere is far smaller than the wavelength, and a value for a range is a mean over photon energy.", "r²SCAN puts the filled d bands of Au too high, so any transitions from them begin too low, in a true metal by some tenths of an eV.", "The lowest plasmon is taken as the first energy at which ε₁ rises through zero with an ε₂ under 2, or under 5 if that zero is sharp. The strongest peak of energy loss can lie far higher. Over 8 eV ε₁ often grazes zero, so the plasmon can be many eV wide, and another zero could have counted. Its energy hasn't been tested against measurement."], "values": {"unscreened_plasma_energy_of_free_electrons_eV": 3.25, "least_unscreened_plasma_energy_over_polarisations_eV": 2.9, "polarisation_of_plasmon_and_onset": "along c", "lowest_plasmon_eV": 16.77, "interband_onset_eV": null, "reflectance_percent": {"450 nm": 48, "550 nm": 48, "633 nm": 51, "650 nm": 52}, "permittivity_at_633_nm": {"ε1": 8.1, "ε2": 23}, "interband_ε2": {"0.5 eV": 33, "0.75 eV": 24, "1 eV": 21, "1.25 eV": 19, "1.5 eV": 22, "2 eV": 22, "3 eV": 17, "5 eV": 11}, "colour_CIELAB": {"L*": 75, "a*": 2, "b*": 1, "C*": 2}, "sunlight_absorbed_by_an_opaque_piece_percent": 49, "daylight_through_a_10_nm_film_percent": 22, "width_of_hyperbolic_range_eV": 0.0, "absorption_of_a_small_sphere_in_water_um2_per_um3": {"400 to 700 nm": 11, "700 to 1350 nm": 4.5}, "mean_interband_ε2_from_800_to_2500_nm": 23}, "structure": {"cell": {"a": 6.612, "c": 3.851}, "sites": [["Hf", "4g", 0.1749, 0.6749, 0], ["Au", "2b", 0, 0, 0.5], ["Si", "4h", 0.3762, 0.8762, 0.5]], "relaxed_in": "r²SCAN", "starting_structure": "a calculated one from the Alexandria database"}, "ground_state": {"method": "r²SCAN", "program": "dft", "energy_above_hull_meV_per_atom": 57, "magnetic_order": "none"}, "notes_on_the_results": {"notes": ["The free electrons' plasma energy is 3.25 eV (2.9 across c and 3.9 along c). The plasmon is given for light polarised along c, where the crystal conducts best. That polarisation's ε₁ first rises through zero at 0.94 eV, but with an ε₂ of 21 that is too damped to count as a plasmon. The lowest zero that is sharp, or has little loss, is the plasmon at 16.77 eV.", "For light polarised along c, the ε₂ of the transitions between bands is already over 1 at 0.3 eV, the lowest energy that is looked at, so no onset is given. A clear window, in which it stays under 1 just above the plasmon, is looked for only where the plasmon lies under 5 eV.", "At 633 nm, depending on the polarisation, it reflects 53% across c and 49% along c, a contrast of 4 points.", "The absorption of a small sphere of it in water has no strong, clear peak between 0.5 and 5 eV, but rises to 44 μm² per μm³ by 5 eV. The sphere's plasmon needs ε₁ near −3.5 and a small ε₂.", "From 4.03 eV to 4.40 eV, ε₁ is negative for one polarisation and positive for another, and that is the widest of several such stretches. But to count as hyperbolic it has to be larger in size than ε₂ in both, and no such range is 0.05 eV wide. Within that stretch it comes nearest at 4.30 eV, where ε is −1.7 + 14i across c and 2.0 + 16i along c."]}, "run_times": {"this_property": ["r²SCAN single point with independent-particle optics (10 atoms, 350 k-points, 175-point k-mesh for the optics, 151 bands, k·p interpolation between the k-points): 81 s on 4 vCPUs (AMD EPYC)."]}}